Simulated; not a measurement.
{"formula": "Pt3Cd", "space_group": "Pm-3m", "property": "optical response and colour of a metal", "method": {"name": "r²SCAN", "program": "dft", "known_error": "In our tests on 21 metals, its reflectance near 633 nm missed the measured one by 4 percentage points in the median, but by 19 to 28 in copper, TiN and AuAl₂, and in an earlier test by 38 in VN."}, "notes": ["The spectrum is that of independent particles, without local fields or spin–orbit coupling. The free electrons' damping isn't calculated, but taken as 0.1 eV. The transitions between bands are smeared by 0.1 eV, and their lifetimes, which would smooth peaks and dips, are left out.", "A reflectance is a flat surface's at normal incidence, and the colour is that of its mirror reflection in daylight. They and ε are means over polarisations. The film is free-standing and has that mean ε, and the sunlight is AM1.5G. The sphere is far smaller than the wavelength, and a value for a range is a mean over photon energy.", "The lowest plasmon is taken as the first energy at which ε₁ rises through zero with an ε₂ under 2, or under 5 if that zero is sharp. The strongest peak of energy loss can lie far higher. Over 8 eV ε₁ often grazes zero, so the plasmon can be many eV wide, and another zero could have counted. Its energy hasn't been tested against measurement."], "values": {"unscreened_plasma_energy_of_free_electrons_eV": 6.39, "lowest_plasmon_eV": 23.15, "interband_onset_eV": null, "reflectance_percent": {"450 nm": 57, "550 nm": 66, "633 nm": 67, "650 nm": 67}, "permittivity_at_633_nm": {"ε1": -11, "ε2": 21}, "interband_ε2": {"0.5 eV": 41, "0.75 eV": 49, "1 eV": 54, "1.25 eV": 31, "1.5 eV": 24, "2 eV": 21, "3 eV": 12, "5 eV": 5.3}, "plasmonic_quality_−ε1/ε2_at_633_nm": 0.53, "colour_CIELAB": {"L*": 85, "a*": -1, "b*": 7, "C*": 7}, "sunlight_absorbed_by_an_opaque_piece_percent": 29, "daylight_through_a_10_nm_film_percent": 22, "absorption_of_a_small_sphere_in_water_um2_per_um3": {"400 to 700 nm": 16, "700 to 1350 nm": 3.5}, "mean_interband_ε2_from_800_to_2500_nm": 40}, "structure": {"cell": {"a": 4.004}, "sites": [["Pt", "3c", 0, 0.5, 0.5], ["Cd", "1a", 0, 0, 0]], "relaxed_in": "r²SCAN", "starting_structure": "a calculated one from the Materials Cloud three-dimensional crystals database, as copied in the data set Massive Atomic Diversity"}, "ground_state": {"method": "r²SCAN", "program": "dft", "energy_above_hull_meV_per_atom": 0, "magnetic_order": "none"}, "notes_on_the_results": {"notes": ["The mean ε₁ first rises through zero at 4.81 eV, but with an ε₂ of 4.7 that is too damped to count as a plasmon. With such a loss a zero counts only if its width is under a fifth of its energy, and this one's width is 2.02 eV. The lowest zero that is sharp, or has little loss, is the plasmon at 23.15 eV.", "Up to 8 eV, the mean ε₂ of the transitions between bands has a local peak of 6.5 at 5.4 eV. It is already over 1 at 0.3 eV, the lowest energy that is looked at, so no onset is given. A clear window, in which it stays under 1 just above the plasmon, is looked for only where the plasmon lies under 5 eV.", "Between 0.5 and 5 eV, a small sphere of it in water absorbs with its most prominent peak at 4.47 eV, where its cross-section for each volume is 91 μm² per μm³ and ε is −2.0 + 4.8i. The sphere's plasmon needs ε₁ near −3.5 and a small ε₂."]}, "run_times": {"this_property": ["r²SCAN single point with independent-particle optics (4 atoms, 11×11×11 k-mesh, 35 empty bands): 76 s on 4 vCPUs (AMD EPYC)."]}}